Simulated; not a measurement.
{"material": "amorphous Ge₄₃Sb₂₃Te₃₄", "family": "infrared chalcogenide glasses", "design": {"base": "Ge", "second": "Te", "second_percent": 34, "third": "Sb", "third_percent": 23, "fourth": null, "fourth_percent": 0}, "nominal_atomic_percent": {"Ge": 43.0, "Sb": 23.0, "Te": 34.0}, "method": "One cell of this glass, which learned potentials quenched from the melt and DFT then relaxed. One cell's values scatter about the glass's. The melts were cooled under a load, which was chosen to bring six trial glasses near their measured densities. So fast a quench leaves more disorder than a real glass has, and the composition may really crystallise or unmix. VASP then calculated the cells in r²SCAN+rVV10 at one k-point, without spin. A cell counts as relaxed if no force is over 0.15 eV/Å. A learned potential proposes how the ions follow a strain or a field, and directions in which it slides are pinned. That can leave one cell's modulus a fifth too high. The moduli are Voigt's averages, an upper bound. Neighbours are counted within 0.4 Å of the sum of their covalent radii but not across four-membered rings, and their means are over the atoms. The mean bond length averages each kind of bond's median. The formation energy is from the elements' crystals and molecules, whose runs had their own cutoff and k-meshes, with no correction. The electrons' responses are plain r²SCAN's. The spectrum is of independent electrons on a finer mesh, with the empty bands raised by HSE06's shift. Tauc's line is fitted where α is 100,000 to 400,000 per cm. The index is at 1550 nm, from that spectrum alone. The index leaves out the defects' absorption, below the Tauc gap or under 0.25 eV in r²SCAN. A nearly gapless cell's index can be a fifth from the others'.", "check_against_measurements": {"summary": "Against measurements on chalcogenide films and glasses, this method's mean error, and its root-mean-square error in a change, were: density 3% low and 4% (32 cases, and 1 with no value); Young's modulus 14% low and 20% (32 cases); index 7% high and 11% (18 cases); dielectric constant κ 4% high and 24% (8 cases, and 2 with no value); Tauc gap 22% low and 29% (27 cases). Over amorphous materials of all sorts, they were 1% high and 2% for 50 bond lengths, and 1% high and 13% for 53 coordination numbers. Between like materials the Tauc gap did no better than predicting no change. There were too few cases to judge dielectric constant κ. No formation energy or thermal conductivity was compared.", "properties": {"density": {"bar": "met", "least_change_taken_as_resolved": "10%"}, "Young's modulus": {"bar": "missed, with an error in a change of 20%, against a bar of 13% and 44% for predicting no change", "least_change_taken_as_resolved": "22%"}, "refractive index": {"bar": "missed, with an error in a change of 11%, against a bar of 3.5% and 22% for predicting no change", "least_change_taken_as_resolved": "13%"}, "mean bond length": {"bar": "missed, with an error in a change of 2.7% among films, against a bar of 2% and 22% for predicting no change", "least_change_taken_as_resolved": "4%"}, "mean coordination number": {"bar": "missed, with an error in a change of 13% (15% among films), against a bar of 10% and 69% for predicting no change", "least_change_taken_as_resolved": "17%"}}, "failed": {"Tauc gap, between like materials": "an error in a change of 29%, against a bar of 9% and 24% for predicting no change"}}, "atoms_in_the_cell": {"Ge": 44, "Sb": 24, "Te": 35}, "density_g_per_cm3": 5.583, "youngs_modulus_gpa": 28.319, "mean_coordination": 3.184, "mean_bond_length_angstrom": 2.695, "formation_energy_ev_per_atom": 0.09, "bulk_modulus_gpa": 26.129, "shear_modulus_gpa": 10.732, "failures": [], "structure_from_the_learned_potential": {"cubic_cell_side_angstrom": 14.559, "positions_angstrom": {"Ge": [[0.725, 12.141, 2.248], [10.848, 11.717, 2.468], [6.903, 11.58, 11.176], [2.044, 7.572, 8.714], [4.581, 2.079, 10.76], [10.518, 13.43, 13.698], [0.839, 10.276, 3.813], [13.177, 3.599, 13.286], [11.968, 7.364, 0.65], [10.46, 0.938, 3.481], [8.281, 7.197, 10.107], [12.765, 14.009, 14.489], [6.984, 3.316, 4.479], [7.213, 9.942, 7.36], [2.472, 13.962, 2.515], [1.298, 8.193, 6.487], [1.82, 1.741, 2.151], [3.236, 10.135, 13.732], [13.421, 10.824, 7.671], [3.069, 3.148, 3.734], [9.206, 13.407, 3.274], [5.755, 10.534, 13.179], [14.498, 13.116, 13.017], [2.271, 8.841, 11.933], [7.986, 5.301, 1.535], [9.356, 2.458, 5.04], [2.1, 2.227, 14.274], [9.988, 12.589, 7.465], [6.378, 0.429, 9.702], [9.251, 10.764, 10.951], [1.01, 0.753, 12.484], [8.408, 1.83, 8.963], [9.087, 0.741, 14.456], [12.975, 13.037, 2.177], [10.562, 2.041, 1.329], [13.07, 12.148, 11.196], [13.334, 8.795, 4.026], [12.752, 1.845, 0.371], [14.028, 2.354, 2.378], [1.598, 11.89, 14.442], [1.747, 4.572, 11.437], [13.574, 4.29, 3.895], [1.889, 13.193, 8.749], [4.969, 1.824, 4.778]], "Sb": [[7.268, 14.25, 1.532], [3.859, 12.902, 6.334], [7.376, 4.129, 8.062], [11.368, 4.527, 9.924], [11.128, 4.507, 5.235], [4.363, 6.264, 9.249], [10.767, 9.652, 4.125], [3.282, 9.326, 3.147], [11.562, 5.733, 12.815], [4.48, 1.129, 7.294], [10.089, 0.971, 7.113], [8.069, 2.456, 12.713], [6.49, 9.198, 3.878], [9.629, 5.971, 8.12], [10.042, 10.936, 0.062], [9.39, 8.425, 12.293], [14.31, 8.031, 12.493], [10.564, 13.119, 11.064], [1.284, 10.868, 6.349], [6.272, 6.215, 3.969], [4.811, 13.847, 3.795], [2.334, 6.853, 4.377], [8.771, 5.139, 13.463], [10.22, 2.04, 10.879]], "Te": [[14.064, 2.404, 11.082], [12.964, 9.566, 10.578], [3.669, 6.61, 12.049], [13.761, 13.389, 8.986], [13.967, 6.657, 2.523], [6.837, 8.162, 13.502], [0.793, 4.632, 14.318], [6.052, 12.32, 8.834], [6.829, 2.827, 1.891], [2.99, 14.446, 10.994], [3.84, 5.087, 2.196], [6.191, 8.711, 9.563], [9.723, 8.024, 1.892], [7.162, 11.426, 0.741], [10.506, 4.566, 2.064], [2.859, 8.043, 0.64], [8.029, 12.859, 5.561], [4.416, 2.977, 13.291], [4.709, 9.909, 5.926], [2.472, 9.972, 9.63], [13.117, 9.805, 0.166], [11.983, 12.035, 5.763], [4.407, 5.913, 6.081], [0.105, 6.265, 9.944], [13.263, 7.791, 6.465], [8.203, 7.726, 5.668], [3.041, 3.56, 9.115], [9.817, 9.918, 8.537], [12.195, 2.943, 7.509], [13.059, 0.467, 4.046], [3.483, 13.718, 0.106], [1.753, 0.518, 6.773], [7.005, 14.035, 12.121], [1.139, 3.986, 5.451], [6.976, 4.973, 10.83]]}}, "structure_relaxed_by_dft": {"cubic_cell_side_angstrom": 14.656, "positions_angstrom": {"Ge": [[0.691, 12.245, 2.286], [10.902, 11.866, 2.471], [6.91, 11.674, 11.195], [2.026, 7.595, 8.814], [4.562, 2.02, 10.842], [10.595, 13.521, 13.759], [0.818, 10.379, 3.902], [13.278, 3.563, 13.327], [12.02, 7.42, 0.698], [10.55, 1.004, 3.46], [8.433, 7.286, 10.218], [12.831, 14.122, 14.556], [7.047, 3.37, 4.376], [7.284, 9.887, 7.543], [2.483, 14.056, 2.572], [1.24, 8.283, 6.586], [1.857, 1.76, 2.173], [3.163, 10.178, 13.893], [13.411, 10.876, 7.664], [3.154, 3.197, 3.716], [9.274, 13.584, 3.27], [5.7, 10.616, 13.225], [14.583, 13.202, 13.135], [2.209, 8.842, 12.098], [8.019, 5.271, 1.497], [9.462, 2.563, 4.969], [2.089, 2.206, 14.362], [10.027, 12.824, 7.449], [6.427, 0.415, 9.695], [9.266, 10.803, 11.026], [1.045, 0.718, 12.565], [8.457, 1.829, 9.016], [9.137, 0.706, 14.529], [13.052, 13.156, 2.151], [10.617, 2.065, 1.298], [13.198, 12.217, 11.271], [13.386, 8.917, 4.06], [12.825, 1.867, 0.371], [14.146, 2.385, 2.359], [1.545, 11.951, 14.578], [1.741, 4.584, 11.577], [13.701, 4.301, 3.928], [1.775, 13.195, 8.638], [5.022, 1.822, 4.761]], "Sb": [[7.311, 14.324, 1.521], [3.95, 13.081, 6.407], [7.445, 4.171, 8.251], [11.476, 4.456, 10.051], [11.366, 4.449, 5.444], [4.356, 6.227, 9.327], [10.801, 9.813, 4.163], [3.283, 9.408, 3.318], [11.612, 5.662, 12.775], [4.431, 1.224, 7.291], [10.063, 0.985, 7.051], [8.153, 2.458, 12.794], [6.857, 9.374, 3.867], [9.732, 5.915, 8.24], [10.126, 11.047, 0.06], [9.441, 8.514, 12.472], [14.315, 8.059, 12.589], [10.661, 13.126, 11.159], [1.259, 10.972, 6.47], [6.367, 6.272, 3.924], [4.848, 13.895, 3.815], [2.296, 6.907, 4.481], [8.873, 5.152, 13.548], [10.27, 2.005, 10.933]], "Te": [[14.168, 2.34, 11.141], [13.148, 9.647, 10.575], [3.631, 6.623, 12.177], [13.78, 13.519, 9.036], [14.033, 6.733, 2.593], [6.807, 8.223, 13.507], [0.767, 4.61, 14.456], [6.353, 12.441, 8.751], [6.865, 2.796, 1.79], [2.947, 14.5, 10.985], [3.987, 5.214, 2.264], [6.255, 8.719, 9.688], [9.798, 8.014, 2.089], [7.205, 11.52, 0.644], [10.555, 4.561, 2.086], [2.849, 8.148, 0.81], [8.074, 13.019, 5.538], [4.399, 2.922, 13.372], [5.022, 10.131, 5.889], [2.555, 9.976, 9.808], [13.138, 9.901, 0.191], [12.07, 12.233, 5.766], [4.519, 6.185, 6.111], [0.078, 6.321, 10.125], [13.278, 7.958, 6.544], [8.279, 7.832, 5.833], [2.994, 3.61, 9.239], [9.91, 9.976, 8.623], [12.426, 2.556, 7.385], [13.135, 0.479, 4.019], [3.462, 13.761, 0.138], [1.746, 0.486, 6.663], [6.981, 14.138, 12.14], [1.197, 3.942, 5.475], [6.993, 5.109, 10.974]]}}, "run_times": ["melt and quench on a learned NEP in LAMMPS, and an anneal on PET-MAD-S 1.6, 6 runs (97 to 103 atoms): 723 to 1,480 s each on 4 vCPUs (AMD EPYC, Intel Xeon).", "r²SCAN+rVV10 relaxation in VASP, 6 runs (97 to 103 atoms): 482 to 1,151 s each on 16 vCPUs (AMD EPYC, Intel Xeon).", "a step, with no result, 4 runs: 81 to 241 s each on 16 vCPUs (AMD EPYC, Intel Xeon).", "r²SCAN+rVV10 elastic constants in VASP, 6 runs (97 to 103 atoms): 802 to 1,581 s each on 16 vCPUs (AMD EPYC).", "HSE06 levels in VASP, 4 runs (97 to 103 atoms): 167 to 234 s each on 16 vCPUs (AMD EPYC, Intel Xeon).", "r²SCAN optical spectrum in VASP, 4 runs (97 to 103 atoms): 356 to 503 s each on 16 vCPUs (AMD EPYC, Intel Xeon)."]}